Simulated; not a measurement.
{"formula": "KVBr4", "space_group": "P-1", "property": "magnetic ground state among collinear orders", "method": {"name": "r²SCAN+U+rVV10 (U = 1 eV on V)", "program": "dft", "known_error": "On oxides and halides with a U in our tests, it told rightly whether a magnet has a net moment or is an antiferromagnet in 158 of 184, missed measured ordered moments by 0.3 μB on average, and gave an order to 10 of 11 that really have none. Its competing phases and elements may have used any of our builds. Put on one zero, their energies agreed within 0.13 meV per atom in nine of ten, but about one magnetic run in fifty ended in another state."}, "notes": ["The moments are spins alone, and a site's is that within a sphere whose radius is about 0.4 of its atom's shortest bond.", "A label such as Br1 counts that element's sites, in the structure's order.", "In our tests on five chlorides and bromides, the gap in r²SCAN with a U was up to 1.5 eV too narrow.", "With a U, an order of the d orbitals can distort a crystal far more than it really does."], "caution": "Some of these results are doubtful; see the notes after them.", "values": {"magnetic_order": "ferromagnetic", "kind_of_order_is_decided_in_this_method": false, "net_moment_μB_per_formula_unit": 2.0, "magnetisation_T": 0.13, "site_moments_μB": {"V": 1.88, "Br1": -0.03, "Br2": -0.03}, "list_of_orders": [{"order": "spins opposed in none of the V–V pairs at 3.88 Å, none at 6.35 Å and all at 8.03 Å", "energy_meV_per_magnetic_atom": -0.1}, {"order": "spins opposed in none of the V–V pairs at 3.88 Å, none at 6.35 Å and half at 8.03 Å", "energy_meV_per_magnetic_atom": 0.0}, {"order": "parallel spins", "energy_meV_per_magnetic_atom": 0}, {"order": "spins opposed in none of the V–V pairs at 3.88 Å, half at 6.35 Å and none at 8.03 Å", "energy_meV_per_magnetic_atom": 0.2}, {"order": "spins opposed in all of the V–V pairs at 3.88 Å, none at 6.35 Å and all at 8.03 Å", "energy_meV_per_magnetic_atom": 16.9}]}, "structure": {"cell": {"a": 3.877, "b": 6.351, "c": 8.033, "alpha": 107.75, "beta": 90.2, "gamma": 106.91}, "sites": [["K", "1a", 0, 0, 0], ["V", "1f", 0.5, 0, 0.5], ["Br", "2i", 0.1221, 0.2369, 0.4234], ["Br", "2i", 0.3665, 0.7245, 0.192]], "relaxed_in": "r²SCAN+U+rVV10 (U = 1 eV on V)", "starting_structure": "a calculated one from the Alexandria database"}, "ground_state": {"method": "r²SCAN+U+rVV10", "program": "dft", "energy_above_hull_meV_per_atom": 51}, "notes_on_the_results": {"notes": ["By their coarse meshes of k-points, the list's energies can be several meV off.", "The crystal's relaxation began in space group C2/m with 6 atoms in the primitive cell, and didn't keep that symmetry.", "The magnetic order is undecided, since the lowest states are too close to rank with confidence. One of them has opposed spins and no net moment, and the values are for another.", "No state is clearly lower than this one, of those found from 17 collinear starts. The list's distances and energies, per V, are from rougher runs with fewer k-points, on the structure relaxed from parallel spins. With the full k-points, and relaxed only where that promised a gain, the best other state lies 0.1 meV per V lower. That is so slight that parallel spins are shown by convention. The gap depends on the order: in r²SCAN+U+rVV10 and on the same k-points, another state, with opposed spins and no net moment, has a gap that is 0.08 eV wider. The list leaves out further states, from +0.2 up.", "The electrons with a U may settle in several states, and this is the lowest that a search found in this cell. The orbitals with a U have less symmetry than the starting structure, and the atoms were free to follow."]}}